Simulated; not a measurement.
{"material": "amorphous As₁₃Se₄₈Te₃₉", "nominal_atomic_percent": {"As": 13.0, "Se": 48.0, "Te": 39.0}, "how_its_cells_were_made": "A learned potential (a NEP) cooled 6 melts of about 100 atoms (starting temperature 1200 K) at 0.7 K/ps, under 0.3 GPa, and another, PET-MAD, annealed them. VASP, in r²SCAN+rVV10 without spin, then relaxed each glass's atoms and volume at 0 K. The melts were cooled under a load, which was chosen to bring six trial glasses near their measured densities. So fast a quench leaves more disorder than a real glass has, and the composition may really crystallise or unmix.", "cells": 6, "density": {"method": "The volume that VASP's r²SCAN+rVV10 gave after the learned potential's quench.", "known_error": "It was about 4% under the measured density in 32 chalcogenide glasses and films.", "g_per_cm3": 5.03}, "thermal_conductivity": {"method": "Calculated by the harmonic theory of Allen and Feldman, in r²SCAN+rVV10 without spin, by our plane-wave PAW DFT code. That relaxed each cell's atoms again at its volume, to 0.003 eV/Å, and found its force constants by perturbation theory, at 300 eV and Γ. They were interpolated to 4×4×4 wavevectors, with the long-ranged forces of the Born charges. Those forces are left out in cells 1, 3 and 5, where the filled and empty levels at that k-point, which may be a defect's, lie within 0.5 eV, and the levels there are smeared by 0.05 eV. A mode's diffusivity sums its couplings to the others by the heat flux, and we gave that sum's delta function a Gaussian's standard deviation of 0.3 to 0.32 meV, which is four spacings of the lower half of the modes. The modes have Bose–Einstein statistics, and the structure is frozen at every temperature. Anharmonicity, the long free paths of sound waves, any electrons' heat and a film's interfaces are left out.", "known_error": "It usually reads low, and it failed its check on changes. For about 35 chalcogenide glasses and films at room temperature, it gave a median of about 0.75 of the measured value, and 0.6 to 1.15 for eight in ten. Most bulk selenides read about 0.7, as did Ge₂Sb₂Te₅, the best-measured film, while one laboratory's films and two Te-rich glasses mostly read high. It followed the changes among bulk Ge–Ga–Se glasses, but among like tellurides it did worse than assuming none. Other temperatures are unchecked, and many such glasses soften or crystallise below 600 K.", "numerical_tests": "In tests on about ten chalcogenide cells, another k-point moved the value at 300 K by up to 4%, and the recommended 500 eV by about 1% at most. Leaving out the Born charges' forces lowered it by 2 to 6%. VASP's force constants, with our own sum, gave 7% more in one cell. Twice the atoms moved GeSe₂'s by −1 ± 3%.", "cautions": ["Some of these results are doubtful; see the notes after them."], "at_300_k_w_per_m_k": 0.143, "its_standard_error_over_the_cells": 0.002, "by_cell_at_300_k_w_per_m_k": {"1": 0.135, "2": 0.15, "3": 0.147, "4": 0.14, "5": 0.145, "6": 0.143}, "thermal_diffusivity_at_300_k_mm2_per_s": 0.115, "by_temperature_w_per_m_k": {"100 K": 0.135, "150 K": 0.14, "200 K": 0.142, "250 K": 0.143, "300 K": 0.143, "400 K": 0.144, "500 K": 0.144, "600 K": 0.144}, "notes_on_the_results": {"cautions": ["In cells 1, 2, 4, 5 and 6, some interpolated modes away from Γ are imaginary, and are left out."]}}, "minimum_thermal_conductivity": {"method": "Cahill and Pohl's formula, for comparison, with the speeds of sound from Voigt's averages of VASP's r²SCAN+rVV10 elastic constants. For those a learned potential proposed how the ions follow a strain.", "known_error": "It reads high. For about 35 chalcogenides, the value at 300 K was a median 1.3 times the measured one, and 1.1 to 2.1 for eight in ten. Such cells' Young's moduli average about 14% under the measured ones, so the speeds are probably a little low.", "longitudinal_and_transverse_speeds_km_per_s": [2.09, 1.1], "at_300_k_w_per_m_k": 0.23, "at_high_temperature_w_per_m_k": 0.24}, "thermodynamics": {"method": "Our harmonic sums over the same r²SCAN+rVV10 modes of our DFT code, at constant volume.", "known_error": "They weren't checked against measurements. They leave out anharmonicity, expansion, the glass transition and the configurational entropy.", "heat_capacity_j_per_g_k": {"100 K": 0.199, "150 K": 0.226, "200 K": 0.238, "250 K": 0.244, "300 K": 0.247, "400 K": 0.251, "500 K": 0.253, "600 K": 0.254}, "vibrational_entropy_at_300_k_j_per_k_and_mole_of_atoms": 46.8, "zero_point_energy_mev_per_atom": 21.1}, "vibrations": {"method": "Our sums over the same harmonic r²SCAN+rVV10 modes and Allen–Feldman diffusivities of our DFT code, with the cells pooled. A participation ratio is 1 where all atoms share a mode's energy equally.", "known_error": "They weren't checked against measurements. In four cells of various glasses, VASP's wavenumbers agreed within about 5 cm⁻¹ (root mean square). So small a cell describes the lowest band poorly, and overstates a localised mode's participation ratio.", "columns": ["per cent of the modes", "their mean diffusivity in mm²/s", "per cent of the conductivity at 300 K", "their mean participation ratio at Γ", "per cent of the infrared intensity at Γ, by the Born charges of cells 2, 4 and 6"], "by_wavenumber_per_cm": {"0 to 20": [3.9, 0.437, 15.3, 0.45, 1.1], "20 to 40": [12.0, 0.262, 28.1, 0.48, 3.4], "40 to 60": [13.7, 0.18, 22.0, 0.46, 6.0], "60 to 80": [13.1, 0.134, 15.7, 0.44, 8.6], "80 to 100": [11.5, 0.097, 9.9, 0.38, 9.6], "100 to 120": [8.2, 0.052, 3.7, 0.25, 7.8], "120 to 140": [4.7, 0.03, 1.2, 0.13, 11.0], "140 to 160": [4.5, 0.026, 1.0, 0.1, 10.9], "160 to 180": [4.8, 0.021, 0.8, 0.09, 9.5], "180 to 200": [5.2, 0.015, 0.7, 0.09, 9.4], "200 to 220": [6.3, 0.015, 0.8, 0.09, 9.7], "220 to 240": [5.7, 0.012, 0.5, 0.08, 7.5], "240 to 260": [4.2, 0.007, 0.2, 0.07, 4.3], "260 to 280": [2.2, 0.004, 0.1, 0.05, 1.3], "280 to 300": [0.1, 0.0, 0.0, 0.03, 0.1]}}, "dielectric_response": {"method": "Perturbation theory in r²SCAN+rVV10 by our DFT code, on one shifted k-point, with the ions' part from the harmonic modes at Γ. One soft mode can dominate that part in a cell, so these are medians over cells 2, 4 and 6.", "known_error": "These weren't checked against measurements, and defect levels in a quenched cell's gap can inflate them. In 99 chalcogenide cells the electronic constant was a median 6% above that of a method in VASP, and the static one 9%. In cells 2, 4 and 6, the program warned that the k-points may be too few for this response.", "electronic_dielectric_constant": 13.5, "static_dielectric_constant": 27.2, "mean_born_charges_e": {"As": 1.71, "Se": -1.09, "Te": 0.76}}, "run_times": ["r²SCAN+rVV10 relaxation, perturbation theory and Allen–Feldman sums in our DFT code, 3 runs (97 atoms): 950 to 1,015 s each on 16 vCPUs (AMD EPYC).", "r²SCAN+rVV10 relaxation, perturbation theory with a field and Allen–Feldman sums in our DFT code, 3 runs (103 atoms): 3,365 to 4,458 s each on 16 vCPUs (AMD EPYC)."]}